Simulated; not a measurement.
{"formula": "AgPdSbTe3", "space_group": "Pnma", "property": "band gap", "method": {"name": "HSE06, without phonons or spin–orbit coupling, but for the values that name the coupling", "program": "dft", "known_error": "In our tests HSE06 closed several narrow gaps, of up to 0.3 eV, and an optical one of 0.75 eV. A zero can also be false where the real crystal has a lower symmetry."}, "notes": ["The calculation keeps the crystal's symmetry, so it could miss a gap that needs orbitals or charges to order, or atoms to pair.", "The remaining notes are on the crystal's structure and ground state.", "r²SCAN+rVV10 puts Cu's and Ag's filled d levels too high, so such a compound's gap is typically 0.6 to 1.1 eV too narrow, and can close."], "values": {"band_gap_eV": 0.0, "band_gap_with_spin_orbit_eV": 0.0}, "structure": {"cell": {"a": 14.487, "b": 8.379, "c": 5.256}, "sites": [["Ag", "4c", 0.2379, 0.25, 0.4772], ["Pd", "4a", 0, 0, 0], ["Sb", "4c", 0.4212, 0.25, 0.1584], ["Te", "4c", 0.0616, 0.25, 0.7449], ["Te", "8d", 0.1553, 0.5225, 0.2589]], "relaxed_in": "r²SCAN+rVV10", "starting_structure": "a calculated one from the Open Quantum Materials Database"}, "ground_state": {"method": "r²SCAN+rVV10", "program": "dft", "energy_above_hull_meV_per_atom": 64, "band_gap_eV": 0.0, "band_gap_with_spin_orbit_eV": 0.0, "magnetic_order": "none"}, "notes_on_the_results": {"notes": ["The valence and conduction bands overlap, by at least 0.26 eV.", "When HSE06 is made self-consistent with spin–orbit coupling, any gap is still under 0.05 eV.", "The remaining notes are on the crystal's structure and ground state.", "The crystal's relaxation began in space group P2_12_12_1 with 24 atoms in the primitive cell, and ended within 0.03 Å of the higher symmetry of space group Pnma."]}, "run_times": {"this_property": ["HSE06 single point with band energies (24 atoms, 30 k-points, bands at 12 k-points): 3.1 min on 32 vCPUs (Intel Xeon).", "HSE06 single point (24 atoms, 30 k-points): 70 s on 32 vCPUs (Intel Xeon).", "HSE06+SOC single point with band energies (24 atoms, 30 k-points, bands at 3 k-points): 54 min on 8 vCPUs (Intel Xeon).", "Together these used 9.5 vCPU-hours."]}}